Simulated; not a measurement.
{"formula": "NaCrP2S6", "space_group": "P2_1/c", "property": "Bader charges", "method": {"name": "r²SCAN, with Bader's analysis of the density", "program": "our DFT code", "known_error": "In our tests on over 100 crystals, our DFT code's and VASP's mean charges of an element differed by 0.01 e in the median, and by about 0.3 e at most, in perchlorates, where our DFT code's match a calculation with all the electrons."}, "notes": ["Sites are numbered by element in the order of the structure's list, and are given only where an element's atoms differ by 0.05 e or more.", "A Bader charge is not an oxidation state: in a salt it's usually smaller, and in an alloy it also counts how the atoms share the space.", "Our own script averages the atoms' charges, and gives any maximum of the density on a bond between two like atoms of a non-metal or metalloid to those atoms.", "The remaining notes are on the crystal's structure and ground state.", "r²SCAN can choose the wrong magnetic order, or give one to a crystal that really has none."], "caution": "The crystal's structure or ground state is in some doubt; see the notes after the results.", "structure": {"cell": {"a": 7.309, "b": 5.91, "c": 22.472, "beta": 108.63}, "sites": [["Na", "4e", 0.241, 0.0683, 0.2786], ["Cr", "4e", 0.0236, 0.7484, 0.5396], ["P", "4e", 0.0837, 0.7426, 0.8852], ["P", "4e", 0.2276, 0.2433, 0.1283], ["S", "4e", 0.1558, 0.0892, 0.397], ["S", "4e", 0.1517, 0.6187, 0.3153], ["S", "4e", 0.1871, 0.5798, 0.4713], ["S", "4e", 0.2306, 0.0803, 0.547], ["S", "4e", 0.2835, 0.5905, 0.6248], ["S", "4e", 0.3726, 0.1039, 0.7067]], "relaxed_in": "r²SCAN", "starting_structure": "a calculated one from the Materials Cloud three-dimensional crystals database, as copied in the data set Massive Atomic Diversity"}, "values": {"mean_charges_e": {"Na": 0.88, "Cr": 1.4, "P": 1.4, "S": -0.85}, "charges_of_unlike_sites_e": {"S1": -0.83, "S2": -0.98, "S3": -0.74, "S4": -0.75, "S5": -0.79, "S6": -0.98}, "mean_basin_volumes_Å3": {"Na": 10.5, "Cr": 9.9, "P": 10.9, "S": 30.6}}, "ground_state": {"method": "r²SCAN", "program": "our DFT code", "energy_above_hull_meV_per_atom": 12, "magnetic_order": "antiferromagnetic"}, "notes_on_the_results": {"notes": ["The remaining notes are on the crystal's structure and ground state.", "The crystal lies 12 meV per atom above another structure of this formula, one from the Materials Project in space group Fdd2.", "Without a U, the gap in r²SCAN of a compound with moments on an open d shell can be several times too narrow."]}, "run_times": {"this_property": ["Our DFT code, r²SCAN single point with Bader charges (40 atoms, 40 k-points, spin-polarised): 91 s on 16 vCPUs (AMD EPYC)."]}}